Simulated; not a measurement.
{"material": "amorphous Zr₀.₆La₀.₄O₁.₁N₀.₄₇ on GaN", "family": "amorphous insulators on GaN and silicon carbide", "design": {"channel": "GaN", "host": "Zr", "guest": "La", "share": 0.4, "nitrogen": 0.3}, "what": "one cell of amorphous Zr₀.₆La₀.₄O₁.₁N₀.₄₇", "formula": "La15Zr23N17O43", "method": "Quenched from the melt with the learned potential PET-MAD, which also gave the vibrations, and relaxed with its cell in r²SCAN (our DFT code). The gap with vibrations is from one snapshot, so its difference from the gap at rest is noisy. A gap is at Γ. It passes over one filled level for every 20 anions, and up to as many empty ones that are spread over fewer than ten atoms. The optical permittivity is from r²SCAN in VASP.", "check_against_measurements": {"summary": "Barriers for holes were compared with 18 photoemission values from three groups, mostly of simple oxides on GaN. A change of insulator within one group's values was 0.63 eV off, against 1.03 eV for predicting no change, but among the metal oxides alone it was hardly better than predicting no change. Barriers for electrons failed the same check (1.6 eV off, no better than no change), and oxynitrides, the interface's own dipole and the other properties are unchecked.", "properties": {"barrier for holes": {"bar": "missed, with an error in a change of 0.63 eV, where 0.5 was allowed and predicting no change gives 1.03", "least_change_taken_as_resolved": "0.65 eV"}}, "failed": {"barrier for electrons": "an error in a change of 1.63 eV, against a bar of 0.50 and 1.60 for predicting no change"}}, "known_limit": "Against 12 measured cases on GaN and SiC, ten of this method's conduction edges were within about 0.8 eV, as often high as low. MgO's was about 3 eV too low, and that of an oxide of Al and Ti 1.5 eV too high. So a change in the barrier for electrons between insulators was no better than predicting none.", "caveats": ["By our own rule, a cell is partly crystallised if its cations' strongest Bragg peak is over half a perfect crystal's. Glassy ones have 0.15 to 0.4 of it, and some lie between.", "The hybrid's gaps of these glasses can miss those of real films by about 2 eV either way. Silica's is 9.9 eV against a measured 8.9 (Afanas'ev and Stesmans, 2000), and MgO's barriers on GaN are 2.3 eV for holes and 0.1 for electrons, against a measured 1.2 and 2.8 (Supardan and colleagues, 2019)."], "quench_ps": 13.8, "partly_crystallised": false, "density_g_cm3": 5.495, "optical_permittivity_zz": 5.071, "gap_ev": {"r2scan": 2.855, "hse06": 3.65, "dielectric_dependent_pbe0": 3.983, "dielectric_dependent_pbe0_with_vibrations": 4.017}, "cations": {"La": {"anions_around": 6.533, "median_bond_angstrom": 2.521}, "Zr": {"anions_around": 5.696, "median_bond_angstrom": 2.133}}, "largest_force_left_ev_angstrom": 0.044, "structure_from_learned_potential": {"lattice_angstrom": [[11.548, 0.0, 0.0], [0.0, 11.548, 0.0], [0.0, 0.0, 11.548]], "sites_fractional": [["La", 0.6741, 0.0185, 0.2842], ["O", 0.8529, 0.3279, 0.9079], ["N", 0.6393, 0.8336, 0.8477], ["Zr", 0.3911, 0.7232, 0.2327], ["La", 0.6297, 0.8222, 0.5298], ["Zr", 0.3367, 0.3127, 0.6606], ["Zr", 0.352, 0.0616, 0.8026], ["Zr", 0.7962, 0.7892, 0.7773], ["O", 0.8761, 0.6912, 0.3654], ["N", 0.4225, 0.4371, 0.0353], ["N", 0.6687, 0.5465, 0.0328], ["Zr", 0.4801, 0.5672, 0.6981], ["N", 0.594, 0.5162, 0.5618], ["O", 0.1283, 0.7846, 0.3185], ["N", 0.4229, 0.9403, 0.9295], ["Zr", 0.8336, 0.3215, 0.3284], ["Zr", 0.1329, 0.1297, 0.6476], ["O", 0.7846, 0.4245, 0.7036], ["La", 0.2194, 0.5079, 0.9492], ["Zr", 0.1559, 0.9372, 0.2325], ["N", 0.6828, 0.0682, 0.9446], ["O", 0.9285, 0.7297, 0.1156], ["O", 0.474, 0.3025, 0.5448], ["O", 0.0384, 0.0069, 0.5807], ["Zr", 0.9261, 0.9206, 0.0861], ["La", 0.1456, 0.5898, 0.6653], ["O", 0.2935, 0.8878, 0.7381], ["O", 0.9786, 0.2189, 0.6875], ["Zr", 0.6385, 0.3582, 0.6257], ["La", 0.4373, 0.5029, 0.4259], ["La", 0.0588, 0.6116, 0.2448], ["O", 0.1182, 0.7601, 0.5771], ["Zr", 0.4607, 0.8207, 0.7874], ["O", 0.3173, 0.3761, 0.8208], ["La", 0.7262, 0.6982, 0.212], ["La", 0.3154, 0.1657, 0.3673], ["O", 0.7279, 0.4669, 0.3068], ["La", 0.5993, 0.3806, 0.1762], ["O", 0.9567, 0.4531, 0.338], ["N", 0.8018, 0.9489, 0.7028], ["La", 0.8163, 0.55, 0.5], ["O", 0.2439, 0.1058, 0.1844], ["O", 0.4573, 0.2045, 0.7591], ["O", 0.9766, 0.9529, 0.2524], ["O", 0.4974, 0.0687, 0.4135], ["Zr", 0.3044, 0.4289, 0.1952], ["Zr", 0.3707, 0.0174, 0.0787], ["O", 0.1956, 0.3519, 0.0896], ["O", 0.9286, 0.0969, 0.0292], ["N", 0.5676, 0.4262, 0.7926], ["O", 0.7814, 0.9648, 0.4458], ["O", 0.432, 0.6484, 0.8612], ["Zr", 0.075, 0.3767, 0.4497], ["O", 0.753, 0.3067, 0.4844], ["Zr", 0.7821, 0.1939, 0.0174], ["La", 0.1261, 0.1671, 0.0146], ["N", 0.9997, 0.4749, 0.5849], ["N", 0.7474, 0.8958, 0.1309], ["O", 0.7858, 0.7172, 0.6155], ["O", 0.5236, 0.7555, 0.1005], ["N", 0.7569, 0.2254, 0.1973], ["O", 0.9229, 0.8284, 0.9048], ["O", 0.4244, 0.3268, 0.2784], ["O", 0.5266, 0.024, 0.1415], ["O", 0.2728, 0.6116, 0.1538], ["Zr", 0.6131, 0.915, 0.0162], ["O", 0.1799, 0.2988, 0.5805], ["La", 0.1166, 0.8889, 0.8475], ["La", 0.2863, 0.8532, 0.5249], ["O", 0.3652, 0.6998, 0.3983], ["La", 0.851, 0.1155, 0.5596], ["N", 0.1737, 0.094, 0.8162], ["Zr", 0.9509, 0.3787, 0.7361], ["O", 0.6082, 0.8043, 0.337], ["O", 0.3584, 0.1657, 0.9677], ["O", 0.2177, 0.9968, 0.3934], ["Zr", 0.6645, 0.0243, 0.774], ["O", 0.486, 0.5644, 0.2292], ["O", 0.6334, 0.3083, 0.9851], ["Zr", 0.7217, 0.4509, 0.889], ["O", 0.325, 0.8795, 0.1885], ["N", 0.1168, 0.9452, 0.0484], ["O", 0.3391, 0.4964, 0.6177], ["N", 0.5139, 0.9705, 0.6801], ["Zr", 0.5062, 0.598, 0.0183], ["N", 0.316, 0.1198, 0.6082], ["N", 0.4664, 0.7299, 0.6323], ["La", 0.9684, 0.8508, 0.447], ["O", 0.9743, 0.2353, 0.4113], ["N", 0.214, 0.4391, 0.3539], ["Zr", 0.9643, 0.6524, 0.959], ["O", 0.1135, 0.6808, 0.8627], ["O", 0.8356, 0.6014, 0.8547], ["Zr", 0.4645, 0.3147, 0.9129], ["O", 0.0811, 0.453, 0.8137], ["O", 0.047, 0.5398, 0.055], ["Zr", 0.4982, 0.114, 0.5798], ["O", 0.6627, 0.165, 0.6506]]}, "structure_after_r2scan": {"lattice_angstrom": [[11.67, -0.256, 0.294], [-0.256, 11.522, -0.015], [0.294, -0.015, 11.491]], "sites_fractional": [["La", 0.6731, 0.039, 0.2846], ["O", 0.8552, 0.3305, 0.9068], ["N", 0.6261, 0.8209, 0.8606], ["Zr", 0.3453, 0.7306, 0.22], ["La", 0.6492, 0.8278, 0.5508], ["Zr", 0.3413, 0.3155, 0.6389], ["Zr", 0.3487, 0.0642, 0.7989], ["Zr", 0.7869, 0.7914, 0.7914], ["O", 0.911, 0.6932, 0.3725], ["N", 0.4191, 0.434, 0.0333], ["N", 0.6657, 0.5468, 0.0478], ["Zr", 0.4715, 0.5539, 0.712], ["N", 0.5992, 0.5143, 0.5829], ["O", 0.167, 0.7698, 0.2783], ["N", 0.445, 0.9636, 0.921], ["Zr", 0.8201, 0.3219, 0.3339], ["Zr", 0.1343, 0.1293, 0.6424], ["O", 0.7913, 0.4189, 0.7028], ["La", 0.2201, 0.5084, 0.9463], ["Zr", 0.1587, 0.9365, 0.2074], ["N", 0.6956, 0.0571, 0.9546], ["O", 0.9274, 0.7303, 0.114], ["O", 0.4838, 0.296, 0.541], ["O", 0.0329, 0.9945, 0.6108], ["Zr", 0.9241, 0.924, 0.0867], ["La", 0.162, 0.5911, 0.649], ["O", 0.2918, 0.8872, 0.7586], ["O", 0.9887, 0.2283, 0.6725], ["Zr", 0.6422, 0.3585, 0.6377], ["La", 0.4845, 0.5728, 0.4289], ["La", 0.0567, 0.5969, 0.2369], ["O", 0.1453, 0.7708, 0.5706], ["Zr", 0.4481, 0.8128, 0.8013], ["O", 0.3483, 0.4071, 0.7956], ["La", 0.7456, 0.6856, 0.2199], ["La", 0.3123, 0.154, 0.3726], ["O", 0.7131, 0.4631, 0.3128], ["La", 0.5875, 0.3744, 0.1807], ["O", 0.9432, 0.451, 0.3442], ["N", 0.7807, 0.9484, 0.708], ["La", 0.8171, 0.5618, 0.5045], ["O", 0.2417, 0.1015, 0.1779], ["O", 0.4501, 0.2128, 0.7492], ["O", 0.9848, 0.9362, 0.2513], ["O", 0.4893, 0.0549, 0.4157], ["Zr", 0.3003, 0.4272, 0.2], ["Zr", 0.3863, 0.0383, 0.0711], ["O", 0.1909, 0.3547, 0.0856], ["O", 0.925, 0.1053, 0.0479], ["N", 0.5792, 0.4374, 0.8067], ["O", 0.7546, 0.9813, 0.4513], ["O", 0.4205, 0.645, 0.8765], ["Zr", 0.0658, 0.3734, 0.4456], ["O", 0.7404, 0.2933, 0.4899], ["Zr", 0.782, 0.1956, 0.0183], ["La", 0.1264, 0.1694, 0.015], ["N", 0.0077, 0.4784, 0.5824], ["N", 0.7389, 0.8886, 0.1487], ["O", 0.794, 0.7196, 0.6303], ["O", 0.5031, 0.7589, 0.1106], ["N", 0.7441, 0.2287, 0.1995], ["O", 0.9129, 0.834, 0.9081], ["O", 0.4039, 0.3075, 0.2659], ["O", 0.5297, 0.029, 0.1486], ["O", 0.258, 0.6028, 0.1311], ["Zr", 0.6131, 0.9052, 0.0325], ["O", 0.1959, 0.2823, 0.5398], ["La", 0.097, 0.8945, 0.8196], ["La", 0.3216, 0.8715, 0.536], ["O", 0.3874, 0.7463, 0.3847], ["La", 0.8445, 0.1152, 0.5699], ["N", 0.1725, 0.1031, 0.8096], ["Zr", 0.9566, 0.3818, 0.7369], ["O", 0.6503, 0.6985, 0.3992], ["O", 0.3501, 0.1736, 0.9593], ["O", 0.1952, 0.9818, 0.3905], ["Zr", 0.6468, 0.0202, 0.789], ["O", 0.4512, 0.5615, 0.2242], ["O", 0.6291, 0.3015, 0.9859], ["Zr", 0.725, 0.4536, 0.8985], ["O", 0.3211, 0.8872, 0.1467], ["N", 0.1013, 0.9484, 0.0337], ["O", 0.3477, 0.4934, 0.5929], ["N", 0.5078, 0.9653, 0.677], ["Zr", 0.5041, 0.5969, 0.0315], ["N", 0.319, 0.1071, 0.6029], ["N", 0.4582, 0.721, 0.6423], ["La", 0.0135, 0.8535, 0.4466], ["O", 0.9563, 0.2309, 0.4066], ["N", 0.1879, 0.4572, 0.3402], ["Zr", 0.9653, 0.656, 0.9557], ["O", 0.1084, 0.6871, 0.8493], ["O", 0.8368, 0.6025, 0.8572], ["Zr", 0.4665, 0.3226, 0.9078], ["O", 0.1002, 0.4453, 0.7981], ["O", 0.0331, 0.5342, 0.0422], ["Zr", 0.5056, 0.1124, 0.5794], ["O", 0.6602, 0.1629, 0.6706]]}, "run_times": ["r²SCAN and HSE06 on the channel's crystal in our DFT code (4 atoms): 11 s on 16 vCPUs (Intel Xeon).", "melt, quench and vibrations of the glass with PET-MAD, 6 runs (98 atoms): 1,452 to 1,570 s each on 4 vCPUs (AMD EPYC).", "r²SCAN relaxation of the glass in our DFT code, 6 runs (98 atoms): 128 to 1,403 s each on 16 vCPUs (AMD EPYC, Intel Xeon).", "levels of the glass in our DFT code, once with HSE06 and twice with dielectric-dependent PBE0, 6 runs (98 atoms): 231 to 624 s each on 16 vCPUs (AMD EPYC, Intel Xeon).", "melt and quench of the insulator on the channel with PET-MAD, 10 runs (278 atoms): 641 to 1,676 s each on 16 vCPUs (AMD EPYC, Intel Xeon).", "r²SCAN relaxation of the stack in our DFT code, 10 runs (368 atoms): 458 to 799 s each on 16 vCPUs (AMD EPYC, Intel Xeon)."]}